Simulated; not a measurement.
{"material": "amorphous Zr₇₉Ti₂₁ oxide", "nominal_atomic_percent": {"O": 66.67, "Ti": 7.0, "Zr": 26.33}, "how_its_cells_were_made": "The learned potential PET-MAD-S 1.6 cooled 6 melts of about 100 atoms (starting temperature 3200 to 3900 K) at 71 to 240 K/ps, with its pressure corrected to DFT's, to 45% of their starting temperature, and then to 300 K in a few ps. VASP, in r²SCAN+rVV10 without spin, then relaxed each glass's atoms and volume at 0 K. Springs kept the hot anions from pairing. So fast a quench leaves more disorder than a real glass has, and the composition may really crystallise or unmix.", "cells": 6, "density": {"method": "The volume that VASP's r²SCAN+rVV10 gave after the learned potential's quench.", "known_error": "It was 4% from the measured density (root mean square) in 45 oxide glasses and dense films.", "g_per_cm3": 5.27}, "thermal_conductivity": {"method": "Calculated by the harmonic theory of Allen and Feldman, in r²SCAN+rVV10 without spin, by our plane-wave PAW DFT code. That relaxed each cell's atoms again at its volume, to 0.003 eV/Å, and found its force constants by perturbation theory, at 500 eV and Γ. They were interpolated to 4×4×4 wavevectors, with the long-ranged forces of the Born charges. A mode's diffusivity sums its couplings to the others by the heat flux, and we gave that sum's delta function a Gaussian's standard deviation of 1.1 to 1.2 meV, which is four spacings of the lower half of the modes. The modes have Bose–Einstein statistics, and the structure is frozen at every temperature. Anharmonicity, the long free paths of sound waves, any electrons' heat and a film's interfaces are left out.", "known_error": "It usually reads low, and it failed its check on films. For about 55 bulk oxide glasses at room temperature, it gave a median 0.8 of the measured value, and 0.65 to 1.1 for eight in ten. About a quarter of those were measured as diffusivities, which we multiplied by our own heat capacities. For 19 oxide and nitride films the median was 0.8 too, but that range was 0.5 to 1.6, and it predicted the changes between one laboratory's films no better than assuming none. In–Zn and In–Ga–Zn oxides read 0.45 to 0.75, and no oxide of Hf or Zr could be checked. Other temperatures are nearly unchecked, and the cold values can be much lower still, as Si₃N₄'s was at 100 K.", "numerical_tests": "In tests on three to fourteen oxide cells each, other k-points, a higher cutoff or HSE06 moved the value at 300 K by under 2%. Twice the atoms moved Al₂O₃'s by 2%, and SiO₂'s by −1 ± 8%. VASP's force constants, with our own sum, agreed within 3% in two cells.", "at_300_k_w_per_m_k": 1.09, "its_standard_error_over_the_cells": 0.01, "by_cell_at_300_k_w_per_m_k": {"1": 1.07, "2": 1.1, "3": 1.11, "4": 1.08, "5": 1.12, "6": 1.06}, "thermal_diffusivity_at_300_k_mm2_per_s": 0.421, "by_temperature_w_per_m_k": {"100 K": 0.501, "150 K": 0.73, "200 K": 0.894, "250 K": 1.01, "300 K": 1.09, "400 K": 1.19, "500 K": 1.24, "600 K": 1.28}}, "minimum_thermal_conductivity": {"method": "Cahill and Pohl's formula, for comparison, with the speeds of sound from Voigt's averages of VASP's r²SCAN+rVV10 elastic constants. For those a learned potential proposed how the ions follow a strain.", "known_error": "For about 75 oxides and nitrides, the value at 300 K was a median 1.0 times the measured one, and 0.7 to 1.6 for eight in ten. Such cells' Young's moduli average about a fifth under the measured ones, so the speeds are probably a tenth low.", "longitudinal_and_transverse_speeds_km_per_s": [6.18, 3.18], "at_300_k_w_per_m_k": 1.1, "at_high_temperature_w_per_m_k": 1.3}, "thermodynamics": {"method": "Our harmonic sums over the same r²SCAN+rVV10 modes of our DFT code, at constant volume.", "known_error": "They weren't checked against measurements. They leave out anharmonicity, expansion, the glass transition and the configurational entropy.", "heat_capacity_j_per_g_k": {"100 K": 0.182, "150 K": 0.293, "200 K": 0.381, "250 K": 0.445, "300 K": 0.492, "400 K": 0.551, "500 K": 0.584, "600 K": 0.604}, "vibrational_entropy_at_300_k_j_per_k_and_mole_of_atoms": 18.2, "zero_point_energy_mev_per_atom": 70.0}, "vibrations": {"method": "Our sums over the same harmonic r²SCAN+rVV10 modes and Allen–Feldman diffusivities of our DFT code, with the cells pooled. A participation ratio is 1 where all atoms share a mode's energy equally.", "known_error": "They weren't checked against measurements. In four cells of various glasses, VASP's wavenumbers agreed within about 5 cm⁻¹ (root mean square). So small a cell describes the lowest band poorly, and overstates a localised mode's participation ratio.", "columns": ["per cent of the modes", "their mean diffusivity in mm²/s", "per cent of the conductivity at 300 K", "their mean participation ratio at Γ", "per cent of the infrared intensity at Γ, by the Born charges of every cell"], "by_wavenumber_per_cm": {"0 to 50": [0.9, 1.327, 3.9, 0.15, 0.1], "50 to 100": [4.5, 0.693, 9.9, 0.29, 0.8], "100 to 150": [8.1, 0.535, 13.3, 0.32, 1.8], "150 to 200": [8.8, 0.496, 13.1, 0.37, 3.3], "200 to 250": [9.0, 0.455, 11.7, 0.43, 6.4], "250 to 300": [9.2, 0.397, 10.0, 0.47, 11.3], "300 to 350": [8.7, 0.363, 8.3, 0.46, 14.4], "350 to 400": [8.1, 0.353, 7.0, 0.43, 14.0], "400 to 450": [7.9, 0.341, 6.1, 0.43, 14.4], "450 to 500": [7.3, 0.327, 5.0, 0.4, 10.7], "500 to 550": [6.8, 0.296, 3.9, 0.35, 7.3], "550 to 600": [5.6, 0.279, 2.7, 0.33, 5.0], "600 to 650": [3.7, 0.274, 1.6, 0.3, 4.0], "650 to 700": [3.0, 0.281, 1.2, 0.32, 1.7], "700 to 750": [3.7, 0.298, 1.4, 0.27, 1.7], "750 to 800": [2.9, 0.227, 0.7, 0.18, 1.3], "800 to 850": [1.2, 0.14, 0.2, 0.09, 0.8], "850 to 900": [0.5, 0.122, 0.1, 0.04, 0.8]}}, "dielectric_response": {"method": "Perturbation theory in r²SCAN+rVV10 by our DFT code, on a shifted 2×2×2 mesh, with the ions' part from the harmonic modes at Γ. One soft mode can dominate that part in a cell, so these are medians over every cell.", "known_error": "These weren't themselves checked against measurements. In 356 oxide cells both constants were a median 2% above those of a method in VASP, whose static constant erred by about 25% against measured oxides. That one was 1.6 to 1.8 times too high for five of nine films with much La or Zr, and only 0.4 to 0.6 of the four highest measured constants, those of Nb₂O₅, SrTa₂O₆, LaLuO₃ and a bismuth borate.", "electronic_dielectric_constant": 4.98, "static_dielectric_constant": 25.6, "mean_born_charges_e": {"O": -2.59, "Ti": 4.87, "Zr": 5.29}}, "notes_on_the_results": {"remarks": ["1 of the 6 melts showed Bragg peaks at first, and ended amorphous only when cooled again, faster."]}, "run_times": ["r²SCAN+rVV10 relaxation, perturbation theory with a field and Allen–Feldman sums in our DFT code, 6 runs (99 to 102 atoms): 460 to 572 s each on 16 vCPUs (AMD EPYC)."]}